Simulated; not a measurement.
{"formula": "Pb2ZrTiO6", "space_group": "Cm", "property": "surface energy and band edges", "of": {"face": "(1 1 1)", "terminations": ["half a plane of Pb, with O at 0.69 Å beneath it as cut", "half a plane of Pb, with O at 0.22 Å beneath it as cut"]}, "method": {"name": "r²SCAN on a slab", "program": "dft"}, "notes": ["The cut leaves half of one plane on each side, and a face that ends in a whole plane can have very different values.", "The slab's two sides differ, so its energy and stress are their means, and any pair of numbers is in the order of the terminations.", "The slab is bare and stoichiometric. A learned potential (PET-OMat) chose its cut.", "The values leave out spin–orbit coupling.", "The remaining notes are on the crystal's structure and ground state.", "In a wide-gap oxide of Ti, V, Nb, Ta, Mo or W, the gap in r²SCAN is typically 0 to 15% below the measured edge of absorption, by our tests.", "With spin–orbit coupling a gap in r²SCAN is usually too narrow, so it needn't be nearer the real one than the gap without."], "caution": "Some of these results are doubtful; see the notes after them.", "structure": {"cell": {"a": 5.962, "b": 5.804, "c": 7.983, "beta": 90.44}, "sites": [["Pb", "2a", 0, 0, 0], ["Pb", "2a", 0.001, 0, 0.5207], ["Zr", "2a", 0.4454, 0, 0.2727], ["Ti", "2a", 0.4693, 0, 0.7731], ["O", "2a", 0.3984, 0, 0.0136], ["O", "2a", 0.4001, 0, 0.5399], ["O", "4b", 0.1559, 0.2506, 0.7797], ["O", "4b", 0.1641, 0.2363, 0.2844]], "relaxed_in": "r²SCAN", "starting_structure": "a calculated one from the Alexandria database", "slab": {"atoms": 100, "thickness_A": 18.4, "surface_cell": {"a": 8.32, "b": 9.02, "gamma": 91.0}}}, "values": {"mean_surface_energy_J_per_m2": null, "ionisation_energy_eV": null, "electron_affinity_eV": null}, "ground_state": {"method": "r²SCAN", "program": "dft", "energy_above_hull_meV_per_atom": 29, "magnetic_order": "none"}, "notes_on_the_results": {"notes": ["Those differ slightly, which adds to the error of any difference between the runs, and can by itself fail a check.", "As cut, the slab has an electric field inside, from a polar cut or from charge that passes between its sides, and it wasn't relaxed. Another termination of this face needn't have one. Such a field tilts a slab's levels, and makes its energy depend on its thickness. So its figures are unreliable, and none is given as a value.", "The cut breaks 6.7 Pb–O (2.38 to 2.69 Å), 5.3 Ti–O (1.90 to 2.37 Å) and 2.7 Zr–O (2.01 Å) bonds per nm², besides 8.0 Pb–O (2.82 to 2.97 Å) contacts, for the two new faces together.", "The remaining notes are on the crystal's structure and ground state.", "Another structure of this formula, one from the Materials Project in space group P4mm, lies 8 meV per atom below the crystal."], "on_the_method": {"known_error": "None applies, since it gives no value."}}, "run_times": {"this_property": ["The learned potential PET-OMat, first guess at the structure, which DFT may not use (10 atoms): 7 s on 4 vCPUs (AMD EPYC).", "The learned potential PET-OMat, screening and relaxations of candidate slabs, 6 runs (at most 128 atoms): from 38 s (1 face) to 7.7 min (12 faces) on 16 vCPUs, summing to 15 min.", "r²SCAN single point (30 atoms, 25 k-points, cell with vacuum): 93 s on 4 vCPUs (AMD EPYC).", "r²SCAN single point (30 atoms, 169 k-points, cell with vacuum): 2.8 min on 16 vCPUs (AMD EPYC).", "r²SCAN single point, 8 runs: from 12 s (10 atoms, 100 k-points) to 36 s (40 atoms, 6 k-points, cell with vacuum) on 4 vCPUs (AMD EPYC), summing to 3.1 min.", "r²SCAN single point, 24 runs: from 9 s (20 atoms, 63 k-points) to 6.8 min (100 atoms, 49 k-points, cell with vacuum) on 16 vCPUs (AMD EPYC), summing to 38 min.", "r²SCAN relaxation in a fixed cell, 4 runs (9 k-points, cell with vacuum): from 29 s (40 atoms, 8 steps) to 59 s (60 atoms, 10 steps) on 16 vCPUs (AMD EPYC), summing to 2.7 min.", "r²SCAN single point with band energies, 2 runs (60 atoms, 12 k-points, bands at 29 k-points, cell with vacuum): 64 to 77 s each on 16 vCPUs (AMD EPYC).", "r²SCAN single point with band energies, 2 runs (10 atoms, bands at 1 k-point): 6 s (48 k-points) and 10 s (50 k-points) on 4 vCPUs (AMD EPYC).", "HSE06 single point with band energies (10 atoms, 48 k-points, bands at 1 k-point): 15 s on 16 vCPUs (AMD EPYC).", "HSE06 single point, 2 runs (40 atoms, 6 k-points, cell with vacuum): 38 to 47 s each on 16 vCPUs (AMD EPYC).", "Together these used 17 vCPU-hours.", "These runs were for 11 cuts of its faces together."]}}